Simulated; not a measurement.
{"formula": "Li4CoMnO6", "space_group": "C2", "property": "orbital make-up of the electronic states", "method": {"name": "r²SCAN+U (U = 2.3 eV on Co and 1.7 eV on Mn), with Löwdin's projections of the states", "program": "our DFT code", "known_error": "In our tests on eleven compounds of Cr to Ni, VASP's U, which acts on other orbitals than our DFT code's, gave the d states 1 to 9 points more of the valence edge, in one made the lowest empty state another band's, and moved the d states' centre up by up to 0.4 eV and the anion's p down by up to 0.6 in the five where those were compared, while another choice of orbitals often changes a share by 10 to 60% of itself."}, "notes": ["Our DFT code projects the states on free atoms' orbitals, made orthogonal by Löwdin's method, and our own script averages over energy, so counts and shares are approximate.", "A shell's centre is the mean energy of the middle 80% of its filled states, over all its element's atoms, and its marks are the means around their 10% and 90% points. Its count includes its share of the bonds, so a formally empty shell has one too.", "What a shell has below the lowest energy that is counted, as in the 2s bands of N, O and F, is left out, so its count can be short.", "Energies are from the valence-band top, and states are counted down to −12 eV. A shell may have gaps between its marks, so its centre is a mean and needn't be a level. Weight in a distant band can pull a mark far out, and the centre too.", "The U lowers the filled states of the shell that it acts on and raises the empty ones, so these figures depend on its size.", "The shares of the highest filled and the lowest empty state are means over any states that are degenerate with them. Those within 0.3 eV can differ, since a flatter band nearby can outweigh that state.", "The rest of the states lies in shells that aren't named, such as most elements' outer s, or in no orbital, as between the atoms. Most metals' empty p shells aren't projected on, so their neighbours' counts and shares take in part of that weight.", "The remaining notes are on the crystal's structure and ground state.", "In our tests on oxides, the gap in r²SCAN with a U missed measured ones by 0.5 eV on average, and was about as often too wide as too narrow.", "r²SCAN+U can choose the wrong magnetic order, or give one to a crystal that really has none."], "caution": "The crystal's structure or ground state is in some doubt; see the notes after the results.", "structure": {"cell": {"a": 4.9, "b": 8.432, "c": 4.99, "beta": 109.57}, "sites": [["Li", "2a", 0, 0, 0], ["Li", "2a", 0, 0.3225, 0], ["Li", "2a", 0, 0.6746, 0], ["Li", "2b", 0, 0.1658, 0.5], ["Co", "2b", 0, 0.8328, 0.5], ["Mn", "2b", 0, 0.496, 0.5], ["O", "4c", 0.2179, 0.6654, 0.7259], ["O", "4c", 0.2501, 0.4827, 0.2787], ["O", "4c", 0.2527, 0.3423, 0.7259]], "relaxed_in": "r²SCAN+U (U = 2.3 eV on Co and 1.7 eV on Mn)", "starting_structure": "a calculated one from the Open Quantum Materials Database"}, "values": {"filled_shells": {"Co 3d": {"electrons_per_atom": 6.9, "centre_eV": -3.34, "lower_mark_eV": -5.6, "upper_mark_eV": -0.6}, "Mn 3d": {"electrons_per_atom": 4.8, "centre_eV": -3.62, "lower_mark_eV": -5.6, "upper_mark_eV": -0.9}, "O 2p": {"electrons_per_atom": 5.1, "centre_eV": -2.49, "lower_mark_eV": -5.0, "upper_mark_eV": -0.5}}, "shares_within_0.3_eV_of_the_valence_band_top_percent": {"O 2p": 74, "Co 3d": 18, "Mn 3d": 7, "the rest": 2}, "shares_within_0.3_eV_of_the_conduction_band_bottom_percent": {"Co 3d": 74, "O 2p": 22, "Mn 3d": 2, "the rest": 2}, "shares_of_the_highest_filled_state_percent": {"O 2p": 81, "Co 3d": 15, "Mn 3d": 3, "the rest": 1}, "shares_of_the_lowest_empty_state_percent": {"Co 3d": 81, "O 2p": 15, "Mn 3d": 1, "the rest": 2}}, "ground_state": {"method": "r²SCAN+U", "program": "our DFT code", "energy_above_hull_meV_per_atom": 4, "magnetic_order": "antiferromagnetic", "kind_of_order_is_decided_in_this_method": false}, "notes_on_the_results": {"notes": ["The remaining notes are on the crystal's structure and ground state.", "The magnetic order is undecided, since the lowest states are too close to rank with confidence.", "The electrons with a U may settle in several states, and this is the lowest that a search found in this cell."]}, "run_times": {"this_property": ["Our DFT code, r²SCAN+U single point with density of states (24 atoms, 108 k-points, 1,008-point k-mesh for the density of states, spin-polarised): 1.9 min on 16 vCPUs (Intel Xeon)."]}}